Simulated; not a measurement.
{"formula": "Ba5Ta4O15", "space_group": "P-3m1", "property": "relaxed structure and ground state", "method": {"name": "r²SCAN+rVV10", "program": "dft", "spin_orbit_shift_from": {"band gap": "r²SCAN+rVV10+SOC", "formation energy": "r²SCAN+rVV10+SOC"}, "in_general": "The crystal is relaxed with density functional theory in a plane-wave PAW code, using r²SCAN+rVV10, with spin. That is r²SCAN, a meta-GGA functional, with the nonlocal rVV10 term for dispersion forces. DFT starts from a learned potential's guess (PET-MAD or PET-OMat) where that lies near the starting structure, and from the starting structure too where the guess goes far. A few collinear magnetic orders are tried wherever a moment survives, and the relaxation keeps the starting symmetry unless such an order lowers it. All this is at 0 K, for perfectly ordered crystals, without zero-point energy, spin–orbit coupling or a Hubbard U."}, "structure": {"cell": {"a": 5.78, "c": 11.781}, "sites": [["Ba", "1a", 0, 0, 0], ["Ba", "2d", "1/3", "2/3", 0.2117], ["Ba", "2d", "1/3", "2/3", 0.5687], ["Ta", "2c", 0, 0, 0.3147], ["Ta", "2d", "1/3", "2/3", 0.8958], ["O", "3e", 0.5, 0, 0], ["O", "6i", 0.164, 0.836, 0.387], ["O", "6i", 0.1685, 0.8315, 0.8086]], "relaxed_in": "r²SCAN+rVV10", "starting_structure": "a measured one from the Crystallography Open Database", "before_relaxation": {"space_group": "P-3m1", "cell": {"a": 5.789, "c": 11.82}, "sites": [["Ba", "1a", 0, 0, 0], ["Ba", "2d", "1/3", "2/3", 0.2128], ["Ba", "2d", "1/3", "2/3", 0.5696], ["Ta", "2c", 0, 0, 0.3141], ["Ta", "2d", "1/3", "2/3", 0.8971], ["O", "3e", 0.5, 0, 0], ["O", "6i", 0.1641, 0.8359, 0.3841], ["O", "6i", 0.1679, 0.8321, 0.8078]]}}, "values": {"volume_Å3_per_atom": 14.2, "density_g_per_cm3": 8.04, "formation_energy_eV_per_atom": -3.383, "cohesive_energy_eV_per_atom": 7.02, "band_gap_eV": 3.58, "least_direct_gap_eV": 3.6, "formation_energy_with_spin_orbit_eV_per_atom": -3.38, "band_gap_with_spin_orbit_eV": 3.47, "magnetic_order": "none"}, "measured": ["Measured at 298 K: a = 5.789 Å and c = 11.820 Å (Hojamberdiev et al., Dalton Transactions, 2016; COD 7039792). The relaxed volume is 0.6% smaller. In the measured cell, the relaxed fractional coordinates put every atom within 0.04 Å of its measured place."], "notes_on_the_results": {"notes": ["Relaxed Ba₅Ta₄O₁₅: space group P-3m1, 24 atoms in the primitive cell, 14.20 Å³ per atom, 8.04 g/cm³", "Neighbours: Ba1 and Ba2 have 12 O at 2.67 to 3.00 Å [BaO₁₂ cuboctahedron]. Ba3 has 12 O (3 at 2.73, 6 at 2.94 and 3 at 3.27 Å) [BaO₁₂ anticuboctahedron]. Ta1 has 6 O (3 at 1.85 and 3 at 2.23 Å) [TaO₆ octahedron, uneven bonds, angles 82 to 101°]. Ta2 has 6 O (3 at 1.94 and 3 at 2.07 Å) [TaO₆ octahedron, angles 88 to 95°]. O1 has 2 Ta at 2.07 Å (180° apart) and 4 Ba (2 at 2.89 and 2 at 3.00 Å). O2 has 1 Ta at 1.85 Å and 4 Ba (1 at 2.67, 1 at 2.73 and 2 at 2.94 Å). O3 has 2 Ta at 1.94 and 2.23 Å (171° apart) and 4 Ba (1 at 2.82, 2 at 2.90 and 1 at 3.27 Å). The shortest Ba–Ta distance is 3.55 Å and Ba–Ba 3.71 Å.", "Formation energy: −3.383 eV per atom, from bcc Ba (space group Im-3m), bcc Ta (space group Im-3m) and O₂ molecules.", "Magnetism: no moments survive from a start with parallel spins.", "Band gap (r²SCAN+rVV10): 3.58 eV, indirect, from A to Γ. At their nearest, the two edges' k-points lie 0.27 Å⁻¹ apart. The least direct gap is 3.60 eV, at A.", "Band gap in r²SCAN+rVV10, with spin–orbit coupling: 3.47 eV, against 3.58 eV without it. With it the gap is direct, or nearly so.", "In r²SCAN+rVV10 the coupling raises the formation energy by 0.003 eV per atom, to −3.380."]}, "run_times": {"this_calculation": ["r²SCAN+rVV10 single point, 2 runs (24 atoms, 36 k-points): 6 s and 13 s (spin-polarised) on 4 vCPUs (AMD EPYC).", "r²SCAN+rVV10 single point (24 atoms, 196 k-points): 6 s on 16 vCPUs (AMD EPYC).", "r²SCAN+rVV10 relaxation (24 atoms, 36 k-points, 7 steps): 6 s on 16 vCPUs (AMD EPYC).", "r²SCAN+rVV10 single point with band energies (24 atoms, 36 k-points, bands at 46 k-points): 6 s on 16 vCPUs (AMD EPYC).", "r²SCAN+rVV10 single point with band energies (24 atoms, 36 k-points, bands at 9 k-points): 7 s on 4 vCPUs (AMD EPYC).", "r²SCAN+rVV10+SOC single point with band energies, 2 runs (24 atoms, 36 k-points): 12 s (bands at 9 k-points) and 18 s (with a search for the band edges over many further k-points) on 16 vCPUs (AMD EPYC).", "Together these used 15 vCPU-minutes."]}}